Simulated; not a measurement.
{"formula": "Ag6MgS4", "space_group": "P4_2/nmc", "property": "refractive index and optical absorption", "method": {"name": "r²SCAN by independent particles, moved to HSE06's gap, without excitons, local fields, phonons or spin–orbit coupling", "program": "dft", "known_error": "In our tests on 54 crystals with direct gaps over 1.2 eV, it missed the refractive index measured below the gap by 3% on average, while Abbe numbers were about a quarter too high, and absorption near the edge was often only half the measured."}, "notes": ["The onsets share the error of HSE06's gap. In our tests on 80 compounds of Cu or Ag, HSE06 missed the measured gap by 0.35 eV on average, and was usually too narrow.", "The remaining notes are on the crystal's structure and ground state.", "r²SCAN puts Cu's and Ag's filled d levels too high, so such a compound's gap is typically 0.6 to 1.1 eV too narrow, and can close."], "caution": "Some of these results are doubtful; see the notes after them.", "values": {"refractive_index_at_long_wavelengths": 2.51, "electronic_permittivity": 6.32, "refractive_index_at_589_nm": 2.81, "refractive_index_at_589_nm_by_polarisation": {"across c": 2.84, "along c": 2.75}, "birefringence_at_long_wavelengths": 0.015, "birefringence_at_589_nm": 0.096, "abbe_number": null, "onset_of_direct_absorption_at_1_per_μm_eV": 2.1, "onset_above_band_gap_eV": 0.54, "onset_of_direct_absorption_at_10_per_μm_eV": 3.06, "direct_absorption_at_589_nm_per_μm": 1.1, "efficiency_of_an_ideal_solar_cell_0.5_μm_thick_by_direct_absorption_percent": 14.0}, "structure": {"origin_choice": 2, "cell": {"a": 8.594, "c": 6.424}, "sites": [["Ag", "4d", 0.25, 0.25, 0.1167], ["Ag", "8f", 0.5659, 0.4341, 0.25], ["Mg", "2a", 0.75, 0.25, 0.75], ["S", "8g", 0.25, 0.5184, 0.0386]], "relaxed_in": "r²SCAN", "starting_structure": "a calculated one from the Alexandria database"}, "ground_state": {"method": "r²SCAN", "program": "dft", "energy_above_hull_meV_per_atom": 49, "magnetic_order": "none"}, "notes_on_the_results": {"notes": ["Every transition is moved up by 0.60 eV, which makes the least direct gap 1.61 eV, as in HSE06. The band gap in HSE06 is 1.56 eV, and without phonons nothing is absorbed between the two.", "The transition across r²SCAN's least direct gap, at Γ, is forbidden or nearly so: its Kane energy 2|p|²/m is under 0.01 eV. The first transition at that point whose mean Kane energy is 1 eV or more lies 0.44 eV higher.", "Direct absorption that is under 1 per μm, but can still matter in a thick piece, begins at the least direct gap of 1.61 eV.", "Some polarisation reaches 1 per μm at 2.07 eV, and at 2.33 eV all of them do, a spread of 0.25 eV. By axis, it is first reached at 2.07 eV across c and 2.33 eV along c.", "Up to 9 eV, the mean ε₂, smoothed by 0.1 eV, has peaks of 9.3 at 4.8 eV and 6.4 at 6.5 eV.", "Light of 589 nm lies above the direct gap, so the index there is the real part of a complex one, which we haven't tested and which can change fast with the wavelength. The mean index rises by 0.1586 from 656 to 486 nm, for an Abbe number of 11.4, which doesn't count, since the crystal absorbs at or near those wavelengths.", "Sunlight (AM1.5G) offers 26.9 mA/cm² above the band gap of 1.56 eV, of which a film 500 nm thick on a mirror, with no reflection at its front, absorbs 12.3 by direct transitions. With only the radiative loss of a perfect absorber with that gap, a film's efficiency would be 14.0%."]}, "run_times": {"this_property": ["HSE06 single point with band energies (22 atoms, 54 k-points, bands at 4 k-points): 47 s on 32 vCPUs (AMD EPYC).", "r²SCAN single point with independent-particle optics (22 atoms, 72 k-points, 36-point k-mesh for the optics, 238 bands, k·p interpolation between the k-points): 1.8 min on 4 vCPUs (AMD EPYC).", "r²SCAN single point with independent-particle optics (22 atoms, 72 k-points, 1 k-point for the optics, 32 empty bands): 40 s on 4 vCPUs (AMD EPYC).", "Together these used 35 vCPU-minutes."]}}